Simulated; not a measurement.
{"formula": "Ba2LaTaO6", "space_group": "C2/m", "property": "Seebeck coefficient against doping and temperature", "of": {"carriers": "electrons"}, "method": {"name": "Boltzmann equation at a constant relaxation time, on HSE06's bands with spin–orbit coupling, as our own script fitted them to its levels and r²SCAN's", "program": "The DFT code and BoltzTraP2 26.3.1"}, "notes": ["BoltzTraP2 interpolated the bands from 508 k-points that symmetry leaves distinct, and misses further points near the edges by about 3 meV.", "Each mass is that of one parabolic band with as many electrons and the same conductivity or Seebeck coefficient.", "While one sign of carrier conducts, the coefficient depends on how the relaxation time changes with energy, and not on its length. The second set of values has scattering in proportion to the density of states, which in doped crystals missed measurements by more, nearly always falling short, and sometimes had the wrong sign.", "Doping only moves the Fermi level in the static crystal's bands, which is crude at 10²¹ per cm³. Phonon drag and polarons are left out, and whether the crystal can be so doped or so heated isn't calculated.", "The remaining notes are on the crystal's structure and ground state.", "In a wide-gap oxide of Ti, V, Nb, Ta, Mo or W, the gap in r²SCAN is typically 0 to 15% below the measured edge of absorption, by our tests."], "caution": "Some of these results are doubtful; see the notes after them.", "values": {"net_doping_per_cm3": [1e+18, 1e+19, 1e+20, 1e+21], "seebeck_coefficient_microvolt_per_K": {"300 K": [-578, -380, -190, -66], "600 K": [-667, -469, -275, -119], "900 K": [-727, -529, -333, -158]}, "seebeck_coefficient_with_scattering_by_density_of_states_microvolt_per_K": {"300 K": [-507, -315, -154, -7], "600 K": [-609, -412, -220, -59], "900 K": [-663, -465, -270, -101]}, "seebeck_coefficient_by_axis_microvolt_per_K": {"best conducting": {"300 K": [-577, -379, -188, -51], "600 K": [-656, -458, -263, -101], "900 K": [-711, -512, -316, -141]}, "second": {"300 K": [-582, -384, -192, -56], "600 K": [-662, -464, -268, -106], "900 K": [-716, -518, -322, -146]}, "third": {"300 K": [-537, -344, -195, -180], "600 K": [-818, -622, -433, -214], "900 K": [-853, -654, -454, -232]}}, "conductivity_over_relaxation_time_1e18_per_ohm_m_s": {"300 K": [0.036, 0.36, 3.6, 32], "600 K": [0.034, 0.34, 3.4, 31], "900 K": [0.032, 0.32, 3.2, 30]}, "conductivity_over_relaxation_time_by_axis_1e18_per_ohm_m_s": {"best conducting": {"300 K": [0.058, 0.58, 5.7, 45], "600 K": [0.053, 0.52, 5.2, 42], "900 K": [0.046, 0.46, 4.6, 39]}, "second": {"300 K": [0.048, 0.48, 4.8, 41], "600 K": [0.045, 0.45, 4.5, 38], "900 K": [0.041, 0.41, 4.0, 36]}, "third": {"300 K": [0.0032, 0.031, 0.25, 9.1], "600 K": [0.0052, 0.053, 0.57, 13], "900 K": [0.0097, 0.098, 1.0, 15]}}, "fermi_level_above_the_conduction_band_bottom_eV": {"300 K": [-0.1, -0.04, 0.03, 0.19], "600 K": [-0.26, -0.14, -0.02, 0.17], "900 K": [-0.45, -0.27, -0.09, 0.14]}, "conductivity_mass_in_electron_masses": {"300 K": [0.78, 0.78, 0.78, 0.89], "600 K": [0.82, 0.82, 0.83, 0.9], "900 K": [0.87, 0.87, 0.88, 0.93]}, "seebeck_mass_in_electron_masses": {"300 K": [1.9, 1.9, 1.9, 2.2], "600 K": [1.9, 1.9, 1.9, 2.2], "900 K": [2.0, 2.0, 2.1, 2.2]}, "highest_power_factor_over_relaxation_time_1e10_W_per_m_K2_s": {"300 K": 14, "600 K": 44, "900 K": 76}, "doping_at_that_power_factor_per_cm3": {"300 K": 1e+21, "600 K": 1e+21, "900 K": 1e+21}, "seebeck_coefficient_at_that_power_factor_microvolt_per_K": {"300 K": -66, "600 K": -119, "900 K": -158}, "with_a_coefficient_of_at_least_100_microvolt_per_K": {"highest_power_factor_over_relaxation_time_1e10_W_per_m_K2_s": {"300 K": 13}, "doping_at_that_power_factor_per_cm3": {"300 K": 1e+20}, "seebeck_coefficient_at_that_power_factor_microvolt_per_K": {"300 K": -160}}, "gap_of_these_bands_eV": 5.08}, "structure": {"cell": {"a": 10.533, "b": 6.094, "c": 6.169, "beta": 125.14}, "sites": [["Ba", "4i", 0.2479, 0, 0.7412], ["La", "2a", 0, 0, 0], ["Ta", "2d", 0, 0.5, 0.5], ["O", "4i", 0.2738, 0, 0.2023], ["O", "8j", 0.0394, 0.269, 0.3145]], "relaxed_in": "r²SCAN", "starting_structure": "a calculated one from the Materials Project"}, "ground_state": {"method": "r²SCAN", "program": "dft", "energy_above_hull_meV_per_atom": 0, "magnetic_order": "none"}, "notes_on_the_results": {"notes": ["The bands are r²SCAN's, corrected by a fit to HSE06's own levels at 56 k-points. Near the edges the fit misses a point that is left out of it by about 4 meV, on average.", "The bands have a gap of 5.08 eV, against a gap of 4.12 eV in r²SCAN with spin–orbit coupling. HSE06 places f bands only roughly, so these results would be unreliable if the narrow f bands of La lay near a band edge, which this calculation doesn't tell.", "Within 0.3 eV of their bottom, the conduction bands have minima at Γ (one valley), at the zone-boundary point k = (1, 0, 0) (one valley, 0.03 eV higher) and at Γ (one valley, 0.17 eV higher). Here k is in the reciprocal axes of the conventional cell. Valleys with a barrier of under 15 meV between them count as one.", "The values without an axis are for grains of all orientations side by side. In so low a symmetry the axes are the conductivity's principal ones, which are found anew at each doping and temperature. It can conduct under 5% as well along the third as it does at best, so the coefficient there is of little use.", "The highest power factor is sought among the dopings of 10¹⁷ to 10²¹ per cm³ that give the coefficient the carriers' own sign, and leave the Fermi level within 0.5 eV of the gap. At 300, 600 and 900 K it is still rising at one of those limits. At 300 K its coefficient is under 100 μV/K in size, so the carriers' own conduction of heat would leave a poor thermoelectric."], "on_the_method": {"known_error": "In our only tests with gaps over 1 eV in r²SCAN, on three oxides and TiCoSb, whose gaps reach 2.2 eV, it fell short of all 14 measured coefficients, typically by a third."}}, "run_times": {"this_property": ["r²SCAN+SOC single point with band energies, 8 runs (10 atoms, 60 k-points): from 8 s (bands at 13 k-points) to 36 s (bands at 150 k-points) on 16 vCPUs (AMD EPYC), summing to 2.5 min.", "Gaussian-process model of a hybrid's correction to the bands, 3 runs: 3 to 4 s each on 4 vCPUs (AMD EPYC), summing to 11 s.", "HSE06+SOC single point with band energies, 2 runs (10 atoms, 3×3×3 k-mesh, light settings): 62 s (bands at 20 k-points) and 1.9 min (bands at 26 k-points) on 16 vCPUs (AMD EPYC).", "BoltzTraP2, band interpolation and Boltzmann transport (10 atoms, 14 bands, 508 irreducible k-points): 9 s on 4 vCPUs (AMD EPYC).", "BoltzTraP2, band interpolation and search for valleys (10 atoms, 14 bands, 508 irreducible k-points): 4 s on 4 vCPUs (AMD EPYC).", "Together these used 88 vCPU-minutes."]}}